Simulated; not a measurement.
{"fragment": "Zn(C2H5)(acac)", "formula": "ZnC7H12O2", "abbreviations": {"acac": "acetylacetonate, C5H7O2"}, "face": "Ru(0001)", "about": "Part of a network of reactions for the thermal atomic layer deposition of Ru on itself. The slab was cut from the crystal at rev-vdW-DF2's lattice (a = 2.711, c = 4.276 Å), and is 6.4 Å thick, with its lowest 50% of atoms held. In rev-vdW-DF2's tests of this slab with Cl, CO and an adatom, a finer k-mesh than the energies' moved an energy of adsorption by up to 0.01 eV (0.5%), a wider cell (where the site was the same) by 0.01 eV (0.6%), and more held layers by 0.07 eV (3.3%), where the percentages are of those energies' mean size.", "method": "Plane-wave PAW DFT. rev-vdW-DF2 made the structures and vibrations, from starts that learned potentials proposed, and r²SCAN+rVV10, optB88-vdW and RPBE are single points on those structures. optB88-vdW is close kin to rev-vdW-DF2, so their agreement shows little, and RPBE has no dispersion, so it binds large fragments too weakly. A star marks what is adsorbed. Each fragment is alone in its cell on a clean face, where a film that grows is crowded and rough. Energies are electronic, with no zero-point energy unless they say so. The slab is Ru100, with its lowest 50 atoms held, in a cell of 1.59 nm² by 25 Å, with a dipole correction. Its k-mesh is 2×2 shifted for structures and 3×3 shifted for energies, which are extrapolated from a Gaussian smearing of 0.2 eV. Each energy had a search for lower electronic states. rev-vdW-DF2's also tested for a magnet, and the other methods have spin only where it found one. Free molecules and solids were relaxed in rev-vdW-DF2 too, in cells and meshes of their own, and each method has one cutoff for them and the slab. Atoms count as bonded within 1.22 times the sum of their covalent radii plus 0.1 Å, and hollows of different stacking aren't told apart. Wavenumbers are with the slab held still, so by the reduced mass the stretch of a bond to one of its atoms is too low, by up to about half where that atom is much the lighter.", "search": "The learned potential PET-MAD relaxed 112 starts, which were made by docking it at random sites. It then tried 96 changes to the lowest. Another learned potential relaxed 144 more starts. DFT relaxed 4 of the proposed structures.", "known_errors": ["Against 9 binding energies of H, O and small molecules on Ru, Rh and Ir, derived from measurements, the mean absolute error was 0.33 eV (29% of the mean size) in rev-vdW-DF2, 0.49 (43%) in r²SCAN+rVV10, 0.33 (29%) in optB88-vdW and 0.29 (25%) in RPBE. In rev-vdW-DF2, all of them were too strong. RPBE's error is mostly that of NH₃ and two alkanes, which it binds too weakly or not at all. In rev-vdW-DF2, 7 differences between them of over 0.2 eV (0.61 on average) were 25% off, and 100% had the right sign. So rev-vdW-DF2 missed our pass mark (0.2 eV and 25%, with differences under 50% off and 85% right in sign). Trends between faces are barely tested. No measured case had a halogen, a precursor or a large ligand, or was on Mo or a compound.", "In all 26 whole reactions that were checked against tabulated enthalpies (of metal halides, carbonyls and RuO₄), all four methods put the way from the gaseous precursor to the film too far uphill, by a mean 1.6 to 1.9 eV a molecule (47% to 57% of the mean size). Their spread doesn't show this error, and how it's shared among the steps is unknown.", "A random 75 early fragments were searched again, about three times as hard and from another seed. In rev-vdW-DF2 that found a state over 0.1 eV lower (3% of a mean formation energy) in 6 of them, by at most 0.8 eV. The larger ones among them had had about 50 to 65 starts on PET-MAD, where later ones have 112."], "first_starts_that_became_something_else_on_PET-MAD": {"Zn(C2H5)* + acac*": 21, "Zn(acac)* + C2H5*": 3}, "adsorption_energy_eV": {"reaction": "Zn(C2H5)(acac)(g) → Zn(C2H5)(acac)*", "rev-vdW-DF2": -2.59, "r²SCAN+rVV10": -3.25, "optB88-vdW": -2.46, "RPBE": 0.05, "range": "3.30 eV, 158% of their mean size (0.79 eV without RPBE)", "signs": "differ, but only by RPBE's"}, "formation_energy_eV": {"reaction": "Zn(solid) + 7 CH4(g) + 2 H2O(g) → Zn(C2H5)(acac)* + 10 H2(g)", "rev-vdW-DF2": 4.38, "r²SCAN+rVV10": 4.63, "optB88-vdW": 4.32, "RPBE": 7.84, "range": "3.52 eV, 67% of their mean size (0.31 eV without RPBE)", "signs": "agree"}, "desorption": {"about": "Whole, by detailed balance with an ideal gas, assuming that every collision sticks with no barrier, on 15 sites a nm². It may react sooner. The adsorbate's atoms vibrate harmonically on a rigid slab, with imaginary modes and those under 50 cm⁻¹ raised to that, which understates the entropy of what is loosely bound.", "°C": [200, 300, 400], "rev-vdW-DF2_zero_point_change_on_adsorbing_eV": -0.11, "free_energy_of_adsorption_at_10_Pa_eV": {"rev-vdW-DF2": [-1.12, -0.79, -0.46], "r²SCAN+rVV10": [-1.77, -1.44, -1.12], "optB88-vdW": [-0.99, -0.66, -0.34]}, "log10_rate_constant_per_s": {"rev-vdW-DF2": [-8.1, -3.2, 0.2], "r²SCAN+rVV10": [-15.1, -9.0, -4.7], "optB88-vdW": [-6.8, -2.1, 1.2], "range": [8.3, 6.9, 5.9]}, "unbound_at_this_structure_or_too_weakly_bound_for_a_rate_in": ["RPBE"]}, "in_rev-vdW-DF2": {"bonded": "Zn to 3 Ru; H to 1 Ru (×2); O to 1 Ru (×2); C to 1 Ru", "bonds_to_the_slab_Å": {"Zn1–Ru(s)": [2.61, 2.96, 2.96], "H10–Ru(s)": [1.93], "O14–Ru(s)": [2.14], "C15–Ru(s)": [2.2], "H19–Ru(s)": [1.91], "O22–Ru(s)": [2.14]}, "own_bonds_Å": {"Zn1–C2": 1.98, "C2–C5": 1.52, "C9–H10": 1.16, "C9–C13": 1.5, "Zn1–O14": 2.1, "C13–O14": 1.33, "C13–C15": 1.44, "C15–C17": 1.44, "C17–C18": 1.5, "C18–H19": 1.17, "Zn1–O22": 2.12, "C17–O22": 1.33}, "bader_charge_e": -0.43, "bader_charges_e": {"Zn1": 0.81, "C2": -0.24, "C5": 0.04, "C9": -0.04, "C13": 0.59, "O14": -1.11, "C15": -0.12, "C17": 0.58, "C18": -0.04, "O22": -1.11}, "work_function_eV": {"clean": 5.29, "with_it": 4.43}, "d_band_centre_of_the_bonded_atoms_when_clean_eV": -1.46, "largest_move_of_a_slab_atom_Å": 0.08, "wavenumbers_cm-1": "49 57 65 72 77 81 114 167 170 192 202 225 232 238 249 252 302 310 357 370 407 460 481 504 562 614 625 778 853 884 890 924 941 953 998 999 1005 1106 1112 1179 1205 1237 1250 1306 1317 1350 1382 1386 1399 1419 1423 1433 1510 1519 2182 2232 2872 2923 2936 2943 2944 2970 2995 3047 3049 3061", "poses_and_their_eV_above_it_on_the_structures_mesh": [["Zn to 3 Ru; H to 1 Ru (×2); O to 1 Ru (×2); C to 1 Ru", 0.0], ["Zn to 3 Ru; C to 1 Ru (×3); O to 1 Ru (×2)", 0.06]], "structure_Å": "Zn1 0.00 0.00 2.33; C2 -1.07 0.75 3.82; H3 -0.45 0.58 4.72; H4 -1.97 0.13 3.90; C5 -1.42 2.23 3.66; H6 -2.00 2.60 4.52; H7 -2.05 2.40 2.76; H8 -0.53 2.86 3.55; C9 1.88 -3.97 2.60; H10 1.43 -4.75 1.87; H11 1.18 -4.11 3.44; H12 2.89 -4.31 2.87; C13 1.83 -2.53 2.18; O14 0.61 -2.00 2.15; C15 3.04 -1.75 2.25; H16 3.92 -2.26 2.64; C17 3.12 -0.31 2.17; C18 4.39 0.35 2.59; H19 4.87 1.11 1.85; H20 4.16 1.06 3.40; H21 5.18 -0.35 2.88; O22 2.05 0.48 2.14; Ru(s) -0.99 0.55 -0.02; Ru(s) 0.37 -1.83 0.03; Ru(s) 1.76 0.57 0.02; Ru(s) 1.77 -4.22 0.05; Ru(s) 3.16 -1.84 0.05; Ru(s) 4.53 0.55 0.05"}, "run_times": ["a search for a fragment's poses with the learned potential PET-MAD (122 atoms): 1,892 s on 16 vCPUs (Intel Xeon).", "relaxations with a learned potential, and not DFT (122 atoms): 30 s on one shared H100.", "rev-vdW-DF2 relaxation of a slab, 5 runs (100 to 122 atoms): 82 to 2,390 s each on 16 vCPUs (AMD EPYC, Intel Xeon).", "rev-vdW-DF2 single point on a slab, with a search for lower electronic states, 2 runs (100 atoms): 47 to 779 s each on 16 vCPUs (AMD EPYC).", "r²SCAN+rVV10 single point on a slab, with a search for lower electronic states, 2 runs (100 to 122 atoms): 266 to 328 s each on 16 vCPUs (AMD EPYC).", "optB88-vdW single point on a slab, with a search for lower electronic states, 2 runs (100 to 122 atoms): 78 to 125 s each on 16 vCPUs (AMD EPYC).", "RPBE single point on a slab, with a search for lower electronic states, 2 runs (100 to 122 atoms): 54 to 118 s each on 16 vCPUs (AMD EPYC).", "a run of the DFT code that needed more memory, 2 runs (122 atoms): 2,636 to 2,834 s each on 16 vCPUs (Intel Xeon).", "rev-vdW-DF2 single point on a slab, with a search for lower electronic states, 2 runs (122 atoms): 497 to 974 s each on 32 vCPUs (AMD EPYC, Intel Xeon).", "rev-vdW-DF2 force constants of an adsorbate by finite differences in the DFT code, 4 runs (122 atoms): 2,164 to 5,616 s each on 16 vCPUs (Intel Xeon)."]}